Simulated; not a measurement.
{"formula": "BaBAsS4", "space_group": "Pnma", "property": "surface energy and band edges", "of": {"face": "(1 0 1)", "termination": "S, with 2 S at 0.24 Å beneath it as cut"}, "method": {"name": "r²SCAN+rVV10 on a slab, with HSE06 for the band edges that are marked so", "program": "dft", "known_error": "In our tests on ten faces, ionisation energies were on average 0.4 eV off in HSE06 and 0.8 in r²SCAN, and up to 1.1 and 1.7 too low (MgO), and seven faces' affinities 0.3 and 0.4 eV off on average, and up to 0.9 and 1.2; the surface energy is untested."}, "notes": ["The cut breaks 6.5 Ba–S (3.18 to 3.37 Å) bonds per nm², for the two new faces together.", "The slab is bare and stoichiometric. A learned potential (PET-OMat) chose its cut and starting positions, from which r²SCAN+rVV10 relaxed it, with its middle held. A reconstruction may have been missed.", "The remaining notes are on the crystal's structure and ground state.", "The gap in r²SCAN+rVV10 is typically 20 to 30% too narrow, by our tests."], "values": {"surface_energy_J_per_m2": 0.25, "ionisation_energy_eV": 6.08, "electron_affinity_eV": 3.42, "ionisation_energy_hse06_eV": 6.46, "electron_affinity_hse06_eV": 3.13, "gap_at_face_eV": 2.66, "tensile_surface_stress_averaged_over_directions_N_per_m": 0.3, "outer_atoms_move_out_from_slab_middle_A": {"S": 0.02}}, "structure": {"cell": {"a": 9.589, "b": 6.13, "c": 11.722}, "sites": [["Ba", "4c", 0.0233, 0.25, 0.1697], ["B", "4c", 0.3095, 0.25, 0.955], ["As", "4c", 0.1967, 0.25, 0.524], ["S", "4c", 0.3416, 0.25, 0.1034], ["S", "4c", 0.4139, 0.25, 0.5872], ["S", "8d", 0.214, 0.5002, 0.3731]], "relaxed_in": "r²SCAN+rVV10", "starting_structure": "a guess, made by putting other elements into another crystal's structure, and relaxing or resizing it with learned potentials", "slab": {"atoms": 84, "thickness_A": 22.3, "surface_cell": {"a": 6.13, "b": 15.14, "gamma": 90.0}}}, "ground_state": {"method": "r²SCAN+rVV10", "program": "dft", "energy_above_hull_meV_per_atom": 0, "magnetic_order": "none"}, "run_times": {"this_property": ["The learned potential PET-OMat, first guess at the structure, which DFT may not use (28 atoms): 16 s on 4 vCPUs (AMD EPYC).", "The learned potential PET-OMat, screening and relaxations of candidate slabs, 3 runs (at most 128 atoms): from 65 s (1 face) to 9.3 min (13 faces) on 16 vCPUs, summing to 12 min.", "r²SCAN+rVV10 relaxation in a fixed cell, 6 runs (6 k-points, cell with vacuum): from 20 s (28 atoms, 5 steps) to 52 s (84 atoms, 7 steps) on 16 vCPUs (AMD EPYC), summing to 3.8 min.", "r²SCAN+rVV10 single point, 10 runs: from 9 s (28 atoms, 36 k-points) to 67 s (84 atoms, 8 k-points, cell with vacuum) on 16 vCPUs, summing to 4.4 min.", "r²SCAN+rVV10 single point, 2 runs (28 atoms): 24 s (4 k-points, cell with vacuum) and 34 s (24 k-points) on 4 vCPUs (AMD EPYC).", "r²SCAN+rVV10 single point with band energies, 3 runs (bands at 14 k-points, cell with vacuum): from 54 s (56 atoms, 12 k-points) to 2.0 min (84 atoms, 8 k-points) on 16 vCPUs (AMD EPYC), summing to 4.6 min.", "r²SCAN+rVV10 single point with band energies, 2 runs (28 atoms, bands at 1 k-point): 20 s (18 k-points) and 23 s (16 k-points) on 4 vCPUs (AMD EPYC).", "HSE06 single point with band energies (28 atoms, 16 k-points, bands at 7 k-points): 31 s on 32 vCPUs (Intel Xeon).", "HSE06 single point, 3 runs (cell with vacuum): from 33 s (28 atoms, 4 k-points) to 86 s (56 atoms, 4 k-points) on 16 vCPUs (AMD EPYC), summing to 2.8 min.", "Together these used 7.7 vCPU-hours.", "These runs were for 3 cuts of its faces together."]}}